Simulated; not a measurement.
{"formula": "Bi2MgTiO6", "space_group": "P2_1/c", "property": "refractive index and optical absorption", "method": {"name": "r²SCAN by independent particles, moved to HSE06's gap, without excitons, local fields, phonons or spin–orbit coupling", "program": "dft", "known_error": "In our tests on 54 crystals with direct gaps over 1.2 eV, it missed the refractive index measured below the gap by 3% on average, while Abbe numbers were about a quarter too high, and absorption near the edge was often only half the measured."}, "notes": ["If p, d or f levels of Bi form a band edge, spin–orbit coupling mixes them, which can brighten a weak or forbidden transition, though not one that parity forbids, and can shrink the spread between polarisations.", "The onsets share the error of HSE06's gap. In our tests on 25 oxides of early transition metals to which it gave 2 to 4 eV, HSE06 missed the measured gap, mostly an edge of absorption, by 0.4 eV on average, and was usually too wide.", "The remaining notes are on the crystal's structure and ground state.", "With spin–orbit coupling a gap in r²SCAN is usually too narrow, so it needn't be nearer the real one than the gap without."], "caution": "Some of these results are doubtful; see the notes after them.", "structure": {"cell": {"a": 5.44, "b": 5.672, "c": 9.497, "beta": 124.65}, "sites": [["Bi", "4e", 0.2407, 0.0471, 0.7487], ["Mg", "2a", 0, 0, 0], ["Ti", "2d", 0.5, 0, 0.5], ["O", "4e", 0.1567, 0.1891, 0.4544], ["O", "4e", 0.2662, 0.7078, 0.4509], ["O", "4e", 0.3543, 0.0293, 0.2566]], "relaxed_in": "r²SCAN", "starting_structure": "a calculated one from the Alexandria database"}, "values": {"refractive_index_at_long_wavelengths": 2.47, "electronic_permittivity": 6.1, "refractive_index_at_589_nm": 2.59, "refractive_index_at_589_nm_by_polarisation": {"along b": 2.56, "nearly perpendicular to the ab plane": 2.58, "at 3° from a": 2.62}, "birefringence_at_long_wavelengths": 0.05, "birefringence_at_589_nm": 0.058, "abbe_number": 17, "onset_of_direct_absorption_at_1_per_μm_eV": 3.75, "onset_above_band_gap_eV": 0.36, "onset_of_direct_absorption_at_10_per_μm_eV": 3.93, "direct_absorption_at_589_nm_per_μm": 0, "efficiency_of_an_ideal_solar_cell_0.5_μm_thick_by_direct_absorption_percent": 0.6}, "ground_state": {"method": "r²SCAN", "program": "dft", "energy_above_hull_meV_per_atom": 33, "magnetic_order": "none"}, "notes_on_the_results": {"notes": ["Every transition is moved up by 0.84 eV, which makes the least direct gap 3.58 eV, as in HSE06. The band gap in HSE06 is 3.39 eV, and without phonons nothing is absorbed between the two.", "The transition across r²SCAN's least direct gap, at Γ, is weak: its Kane energy 2|p|²/m is 0.45 eV, as a mean over polarisations. The first transition at that point whose mean Kane energy is 1 eV or more lies 0.83 eV higher.", "Some polarisation reaches 1 per μm at 3.61 eV, and at 3.79 eV all of them do, a spread of 0.18 eV. The first polarisation lies at 17° from c and the last nearly perpendicular to the ab plane, 26° apart. In between, the strongest absorption falls back to 1.5 per μm, at 3.75 eV.", "Up to 11 eV, the mean ε₂, smoothed by 0.1 eV, has peaks of 5.6 at 4.3 eV and 10 at 5.5 eV.", "Spin–orbit coupling, which is left out, narrows the least direct gap by 0.40 eV, and may move the onsets by as much. A solar cell's efficiency could be far from this one.", "The remaining notes are on the crystal's structure and ground state.", "Another structure of this formula, one from the Materials Project in space group R3, lies 19 meV per atom below the crystal.", "Without spin–orbit coupling, a wide gap in r²SCAN of an oxide of Bi is typically within about 10% of the measured edge of absorption."]}, "run_times": {"this_property": ["HSE06 single point with band energies (20 atoms, 40 k-points, bands at 7 k-points): 29 s on 16 vCPUs (AMD EPYC).", "r²SCAN single point with independent-particle optics (20 atoms, 72 k-points, 36-point k-mesh for the optics, 153 bands, k·p interpolation between the k-points): 66 s on 4 vCPUs (AMD EPYC).", "r²SCAN single point with independent-particle optics (20 atoms, 72 k-points, 1 k-point for the optics, 41 empty bands): 24 s on 4 vCPUs (AMD EPYC).", "Together these used 14 vCPU-minutes."]}}